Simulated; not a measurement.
{"formula": "YNiGe3", "space_group": "Cmmm", "property": "sound speeds, the Debye temperature, and rough estimates of the thermal conductivity", "method": {"name": "Christoffel's equation for sound, starting from the crystal as relaxed in PBE", "program": "dft", "run_in": "PBE", "by_quantity": ["Debye temperature, longitudinal speed of sound, transverse speed of sound: PBE, from the elastic constants"], "in_general": "The elastic constants, from strained cells in the ground state's own method, give the speeds and the Debye temperature. Cahill's model gives the conductivity of a glass, and Slack's formula a rough one for the crystal, with no scattering calculated and the anharmonicity guessed from Poisson's ratio. In our test on 51 measured crystals, with r²SCAN's elastic constants, Slack's was typically off by a factor of 2.6, either way. The ground state's own program gives the stresses. Our own scripts fit the elastic constants to them, and apply the published formulas."}, "caution": "Some of these results are doubtful; see the notes after them.", "values": {"longitudinal_sound_speed_of_a_polycrystal_in_km/s": 5.12, "shear_sound_speed_of_a_polycrystal_in_km/s": 2.98, "Debye_mean_of_the_sound_speeds_in_km/s": 3.29, "highest_sound_speed_in_any_direction_in_km/s": 5.87, "lowest_sound_speed_in_any_direction_in_km/s": 2.66, "acoustic_impedance_of_a_polycrystal_in_MRayl": 33.9, "Debye_temperature_from_the_elastic_constants_in_K": 372, "least_lattice_thermal_conductivity_at_300_K_by_Cahill's_model_in_W/(m_K)": 0.81, "lattice_thermal_conductivity_at_300_K_by_Slack's_formula_in_W/(m_K)": null}, "structure": {"cell": {"a": 4.111, "b": 21.702, "c": 4.104}, "sites": [["Y", "4i", 0, 0.1692, 0], ["Ni", "4j", 0, 0.3894, 0.5], ["Ge", "4i", 0, 0.4426, 0], ["Ge", "4j", 0, 0.0576, 0.5], ["Ge", "4j", 0, 0.2835, 0.5]], "relaxed_in": "PBE", "starting_structure": "a calculated one from the Materials Project"}, "notes_on_the_results": {"notes": ["Sound, from the elastic constants by the DFT code's PBE: in a polycrystal 5.12 km/s lengthwise and 2.98 in shear, from a bulk modulus of 95.2 GPa, a shear modulus of 58.8 GPa and a density of 6.63 g/cm³. Its acoustic impedance is 33.9 MRayl.", "The three waves' speeds in km/s are 4.99, 3.13 and 2.85 along a; 5.87, 3.13 and 2.66 along b; 4.95, 2.85 and 2.66 along c. Over all directions they range from 2.66 to 5.87.", "Debye temperature: 372 K, from a mean speed of 3.29 km/s, which is over the single crystal's directions and weights the slowest waves most.", "Cahill's model gives 0.81 W/(m K) at 300 K for the conductivity that its lattice would have as a glass, which is roughly the least that it could have.", "In PBE it is a metal, whose electrons carry and scatter heat, so Slack's estimate is left out.", "A strain moves atoms by up to 0.14 Å, so a constant may depend on the strain's size."]}, "run_times": {"this_calculation": ["PBE relaxation in a fixed cell for the elastic constants, 15 runs (10 atoms, 16×16×16 k-mesh): from 91 s (3 steps) to 9.1 min (9 steps) on 16 vCPUs, summing to 76 min.", "PBE single point for the elastic constants (10 atoms, 16×16×16 k-mesh): 43 s on 16 vCPUs (Intel Xeon).", "Together these used 20 vCPU-hours."]}}